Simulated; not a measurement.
{"formula": "CoNi4Rh2Ir", "space_group": "P2/m", "property": "orbital make-up of the electronic states", "method": {"name": "r²SCAN, with Löwdin's projections of the states", "program": "our DFT code", "known_error": "In our tests on 61 crystals, our DFT code and VASP agreed within 0.05 eV on a centre and 1 point on a share nine times in ten, but another choice of orbitals often changes a share by 10 to 60% of itself, and typically moves a centre by 0.1 eV, or by 0.3 for an early metal's d and 0.7 for a metal's p."}, "notes": ["Our DFT code projects the states on free atoms' orbitals, made orthogonal by Löwdin's method, and our own script averages over energy, so counts and shares are approximate.", "A shell's centre is the mean energy of the middle 80% of its filled states, over all its element's atoms, and its marks are the means around their 10% and 90% points. Its count includes its share of the bonds, so a formally empty shell has one too.", "Energies are from the Fermi level, and states are counted down to −12 eV. A shell may have gaps between its marks, so its centre is a mean and needn't be a level. Weight in a distant band can pull a mark far out, and the centre too.", "Densities of states are of both spins, and are converged to about 5%, except beside narrow peaks and in dips. Those at the Fermi level are averaged over about 0.1 eV, so beside a steep edge they take in its tail.", "The rest of the states lies in shells that aren't named, such as most elements' outer s, or in no orbital, as between the atoms. Most metals' empty p shells aren't projected on, so their neighbours' counts and shares take in part of that weight.", "These states are calculated without spin–orbit coupling, which would split Ir 5d.", "The remaining notes are on the crystal's structure and ground state.", "r²SCAN puts the magnetic metals Cr, Fe and Co too low in energy beside many of their compounds, so one that has been made can seem unstable, most of all where that element is among its competing phases.", "r²SCAN can give a metal moments that are too large, or that the real one lacks, and can choose the wrong order."], "structure": {"cell": {"a": 4.468, "b": 2.6, "c": 8.484, "beta": 100.56}, "sites": [["Co", "1a", 0, 0, 0], ["Ni", "2m", 0.2493, 0, 0.7523], ["Ni", "2n", 0.2417, 0.5, 0.2456], ["Rh", "1f", 0, 0.5, 0.5], ["Rh", "1g", 0.5, 0, 0.5], ["Ir", "1e", 0.5, 0.5, 0]], "relaxed_in": "r²SCAN", "starting_structure": "a calculated one from the Alexandria database"}, "values": {"filled_shells": {"Co 3d": {"electrons_per_atom": 7.7, "centre_eV": -2.77, "lower_mark_eV": -5.0, "upper_mark_eV": -0.6}, "Ni 3d": {"electrons_per_atom": 8.7, "centre_eV": -2.26, "lower_mark_eV": -4.3, "upper_mark_eV": -0.7}, "Rh 4d": {"electrons_per_atom": 8.3, "centre_eV": -3.18, "lower_mark_eV": -5.6, "upper_mark_eV": -0.7}, "Ir 5d": {"electrons_per_atom": 8.0, "centre_eV": -3.61, "lower_mark_eV": -6.0, "upper_mark_eV": -0.7}}, "states_at_the_fermi_level_per_eV_per_atom": 0.95, "mean_states_per_eV_per_atom_in_ranges_from_the_fermi_level": {"−1.5 to 0 eV": 1.56, "−0.3 to 0 eV": 0.98, "0 to 0.3 eV": 1.02, "0 to 1.5 eV": 0.84}, "shares_at_the_fermi_level_percent": {"Ni 3d": 48, "Rh 4d": 20, "Co 3d": 14, "Ir 5d": 12, "the rest": 7}, "states_at_the_fermi_level_per_eV_per_atom_of_its_element": {"Co 3d": 1.03, "Ni 3d": 0.91, "Rh 4d": 0.75, "Ir 5d": 0.9}}, "ground_state": {"method": "r²SCAN", "program": "our DFT code", "energy_above_hull_meV_per_atom": 52, "magnetic_order": "ferromagnetic"}, "notes_on_the_results": {"notes": ["Within 1.5 eV of the Fermi level the density of states, per eV and atom and averaged over about 0.1 eV, is highest (2.15) at −1.40 eV. Within 1.5 eV of the Fermi level it is lowest (0.36) at the upper end of that range."]}, "run_times": {"this_property": ["Our DFT code, r²SCAN single point with density of states (8 atoms, 560 k-points, 3,000-point k-mesh for the density of states, spin-polarised): 93 s on 16 vCPUs (AMD EPYC)."]}}